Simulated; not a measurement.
{"fragment": "CH2NH", "formula": "CH3N", "face": "Ru(10-15)", "about": "Part of a network of reactions for the thermal atomic layer deposition of Ru on itself. The slab was cut from the crystal at rev-vdW-DF2's lattice (a = 2.711, c = 4.276 Å), and is 7.2 Å thick, with its lowest 50% of atoms held. It has narrow (0001) terraces, between steps of both close-packed sorts. In rev-vdW-DF2's tests of this slab with Cl, CO and an adatom, a finer k-mesh than the energies' moved an energy of adsorption by up to 0.01 eV (0.6%), a wider cell (where the site was the same) by 0.01 eV (0.6%), and more held layers by 0.13 eV (7.0%), where the percentages are of those energies' mean size.", "method": "Plane-wave PAW DFT. rev-vdW-DF2 made the structures and vibrations, from starts that learned potentials proposed, and r²SCAN+rVV10, optB88-vdW and RPBE are single points on those structures. optB88-vdW is close kin to rev-vdW-DF2, so their agreement shows little, and RPBE has no dispersion, so it binds large fragments too weakly. A star marks what is adsorbed. Each fragment is alone in its cell on a clean face, where a film that grows is crowded and rough. Energies are electronic, with no zero-point energy unless they say so. The slab is Ru80, with its lowest 40 atoms held, in a cell of 1.35 nm² by 22.5 Å, with a dipole correction. Its k-mesh is 2×2 shifted for structures and 3×3 for energies, which are extrapolated from a Gaussian smearing of 0.2 eV. Each energy had a search for lower electronic states. rev-vdW-DF2's also tested for a magnet, and the other methods have spin only where it found one. Free molecules and solids were relaxed in rev-vdW-DF2 too, in cells and meshes of their own, and each method has one cutoff for them and the slab. Atoms count as bonded within 1.22 times the sum of their covalent radii plus 0.1 Å, and hollows of different stacking aren't told apart. Wavenumbers are with the slab held still, so by the reduced mass the stretch of a bond to one of its atoms is too low, by up to about half where that atom is much the lighter.", "search": "The learned potential PET-MAD relaxed 40 starts, which were made by docking it at random sites. It then tried 16 changes to the lowest. Another learned potential relaxed 96 more starts. DFT relaxed 4 of the proposed structures.", "known_errors": ["Against 9 binding energies of H, O and small molecules on Ru, Rh and Ir, derived from measurements, the mean absolute error was 0.33 eV (29% of the mean size) in rev-vdW-DF2, 0.49 (43%) in r²SCAN+rVV10, 0.33 (29%) in optB88-vdW and 0.29 (25%) in RPBE. In rev-vdW-DF2, all of them were too strong. RPBE's error is mostly that of NH₃ and two alkanes, which it binds too weakly or not at all. In rev-vdW-DF2, 7 differences between them of over 0.2 eV (0.61 on average) were 25% off, and 100% had the right sign. So rev-vdW-DF2 missed our pass mark (0.2 eV and 25%, with differences under 50% off and 85% right in sign). Trends between faces are barely tested. No measured case had a halogen, a precursor or a large ligand, or was on Mo or a compound.", "A random 75 early fragments were searched again, about three times as hard and from another seed. In rev-vdW-DF2 that found a state over 0.1 eV lower (3% of a mean formation energy) in 6 of them, by at most 0.8 eV. The larger ones among them had had about 50 to 65 starts on PET-MAD, where later ones have 112."], "adsorption_energy_eV": {"reaction": "CH2NH(g) → CH2NH*", "rev-vdW-DF2": -2.35, "r²SCAN+rVV10": -2.6, "optB88-vdW": -2.29, "RPBE": -1.63, "range": "0.97 eV, 44% of their mean size (0.31 eV without RPBE)", "signs": "agree"}, "formation_energy_eV": {"reaction": "CH4(g) + NH3(g) → CH2NH* + 2 H2(g)", "rev-vdW-DF2": 0.05, "r²SCAN+rVV10": 0.08, "optB88-vdW": 0.06, "RPBE": 0.82, "range": "0.77 eV, 305% of their mean size (0.03 eV without RPBE)", "signs": "agree"}, "desorption": {"about": "Whole, by detailed balance with an ideal gas, assuming that every collision sticks with no barrier, on 15 sites a nm². It may react sooner. The adsorbate's atoms vibrate harmonically on a rigid slab, with imaginary modes and those under 50 cm⁻¹ raised to that, which understates the entropy of what is loosely bound.", "°C": [200, 300, 400], "rev-vdW-DF2_zero_point_change_on_adsorbing_eV": 0.07, "free_energy_of_adsorption_at_10_Pa_eV": {"rev-vdW-DF2": [-1.05, -0.79, -0.53], "r²SCAN+rVV10": [-1.29, -1.03, -0.77], "optB88-vdW": [-0.98, -0.72, -0.46], "RPBE": [-0.33, -0.07, 0.19]}, "log10_rate_constant_per_s": {"rev-vdW-DF2": [-7.0, -2.8, 0.1], "r²SCAN+rVV10": [-9.6, -4.9, -1.7], "optB88-vdW": [-6.3, -2.2, 0.6], "RPBE": [0.7, 3.6, 5.5], "range": [10.3, 8.5, 7.2], "range_without_RPBE": [3.3, 2.7, 2.3]}}, "in_rev-vdW-DF2": {"bonded": "C to 1 Ru; N to 2 Ru", "bonds_to_the_slab_Å": {"C1–Ru(s)": [2.15], "N4–Ru(s)": [2.08, 2.15]}, "own_bonds_Å": {"C1–H2": 1.09, "C1–H3": 1.1, "C1–N4": 1.39, "N4–H5": 1.02}, "bader_charge_e": -0.34, "bader_charges_e": {"C1": 0.26, "H2": 0.05, "H3": 0.04, "N4": -1.07, "H5": 0.39}, "work_function_eV": {"clean": 4.87, "with_it": 4.56}, "d_band_centre_of_the_bonded_atoms_when_clean_eV": -1.32, "largest_move_of_a_slab_atom_Å": 0.06, "wavenumbers_cm-1": "76 197 256 384 457 643 774 900 1024 1162 1277 1435 2991 3086 3374", "poses_and_their_eV_above_it_on_the_structures_mesh": [["C to 1 Ru; N to 2 Ru", 0.0], ["C to 1 Ru; N to 2 Ru", 0.11], ["C to 2 Ru; H to 1 Ru; N to 2 Ru", 0.31]], "structure_Å": "C1 0.00 0.00 1.95; H2 1.07 -0.19 2.07; H3 -0.46 0.67 2.69; N4 -0.78 -1.05 1.48; H5 -1.74 -1.08 1.83; Ru(s) -0.54 0.40 -0.09; Ru(s) -0.23 -2.28 -0.11"}, "run_times": ["a search for a fragment's poses with the learned potential PET-MAD (85 atoms): 205 s on 16 vCPUs (Intel Xeon).", "relaxations with a learned potential, and not DFT (85 atoms): 5 s on one shared H100.", "rev-vdW-DF2 relaxation of a slab, 5 runs (80 to 85 atoms): 45 to 357 s each on 16 vCPUs (AMD EPYC, Intel Xeon).", "rev-vdW-DF2 single point on a slab, with a search for lower electronic states, 3 runs (80 to 85 atoms): 29 to 407 s each on 16 vCPUs (AMD EPYC).", "r²SCAN+rVV10 single point on a slab, with a search for lower electronic states, 2 runs (80 to 85 atoms): 156 to 417 s each on 16 vCPUs (AMD EPYC).", "optB88-vdW single point on a slab, with a search for lower electronic states, 2 runs (80 to 85 atoms): 54 to 195 s each on 16 vCPUs (AMD EPYC, Intel Xeon).", "RPBE single point on a slab, with a search for lower electronic states, 2 runs (80 to 85 atoms): 37 to 47 s each on 16 vCPUs (AMD EPYC).", "rev-vdW-DF2 force constants of an adsorbate by finite differences in the DFT code (85 atoms): 581 s on 16 vCPUs (AMD EPYC)."]}